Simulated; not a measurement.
{"material": "amorphous Ge₄₅Se₅₅", "family": "infrared chalcogenide glasses", "design": {"base": "Se", "second": "Ge", "second_percent": 45, "third": null, "third_percent": 0, "fourth": null, "fourth_percent": 0}, "nominal_atomic_percent": {"Ge": 45.0, "Se": 55.0}, "method": "One cell of this glass, which learned potentials quenched from the melt and DFT then relaxed. One cell's values scatter about the glass's. The melts were cooled under a load, which was chosen to bring six trial glasses near their measured densities. So fast a quench leaves more disorder than a real glass has, and the composition may really crystallise or unmix. VASP then calculated the cells in r²SCAN+rVV10 at one k-point, without spin. A cell counts as relaxed if no force is over 0.15 eV/Å. A learned potential proposes how the ions follow a strain or a field, and directions in which it slides are pinned. That can leave one cell's modulus a fifth too high. The moduli are Voigt's averages, an upper bound. Neighbours are counted within 0.4 Å of the sum of their covalent radii but not across four-membered rings, and their means are over the atoms. The mean bond length averages each kind of bond's median. The formation energy is from the elements' crystals and molecules, whose runs had their own cutoff and k-meshes, with no correction. The electrons' responses are plain r²SCAN's. The spectrum is of independent electrons on a finer mesh, with the empty bands raised by HSE06's shift. Tauc's line is fitted where α is 100,000 to 400,000 per cm. The index is at 1550 nm, from that spectrum alone. The index leaves out the defects' absorption, below the Tauc gap or under 0.25 eV in r²SCAN. A nearly gapless cell's index can be a fifth from the others'.", "check_against_measurements": {"summary": "Against measurements on chalcogenide films and glasses, this method's mean error, and its root-mean-square error in a change, were: density 3% low and 4% (32 cases, and 1 with no value); Young's modulus 14% low and 20% (32 cases); index 7% high and 11% (18 cases); dielectric constant κ 4% high and 24% (8 cases, and 2 with no value); Tauc gap 22% low and 29% (27 cases). Over amorphous materials of all sorts, they were 1% high and 2% for 50 bond lengths, and 1% high and 13% for 53 coordination numbers. Between like materials the Tauc gap did no better than predicting no change. There were too few cases to judge dielectric constant κ. No formation energy or thermal conductivity was compared.", "properties": {"density": {"bar": "met", "least_change_taken_as_resolved": "10%"}, "Young's modulus": {"bar": "missed, with an error in a change of 20%, against a bar of 13% and 44% for predicting no change", "least_change_taken_as_resolved": "22%"}, "refractive index": {"bar": "missed, with an error in a change of 11%, against a bar of 3.5% and 22% for predicting no change", "least_change_taken_as_resolved": "13%"}, "mean bond length": {"bar": "missed, with an error in a change of 2.7% among films, against a bar of 2% and 22% for predicting no change", "least_change_taken_as_resolved": "4%"}, "mean coordination number": {"bar": "missed, with an error in a change of 13% (15% among films), against a bar of 10% and 69% for predicting no change", "least_change_taken_as_resolved": "17%"}}, "failed": {"Tauc gap, between like materials": "an error in a change of 29%, against a bar of 9% and 24% for predicting no change"}}, "atoms_in_the_cell": {"Ge": 45, "Se": 55}, "density_g_per_cm3": 4.618, "youngs_modulus_gpa": 24.728, "mean_coordination": 2.88, "mean_bond_length_angstrom": 2.475, "formation_energy_ev_per_atom": -0.16, "static_dielectric_constant": 17.694, "refractive_index": 3.09, "tauc_gap_ev": 1.08, "bulk_modulus_gpa": 20.532, "shear_modulus_gpa": 9.516, "electronic_dielectric_constant": 9.04, "hse06_gap_between_levels_at_gamma_ev": 1.363, "failures": [], "structure_from_the_learned_potential": {"cubic_cell_side_angstrom": 13.931, "positions_angstrom": {"Ge": [[4.632, 9.734, 7.524], [10.783, 0.602, 5.161], [13.762, 5.393, 6.532], [10.889, 0.384, 8.838], [7.38, 0.164, 2.733], [6.871, 9.781, 12.532], [11.554, 8.859, 10.352], [3.428, 7.921, 2.348], [8.193, 7.32, 10.324], [4.928, 4.485, 2.923], [2.762, 3.743, 7.576], [4.359, 6.675, 5.88], [4.899, 13.243, 13.056], [2.21, 10.282, 0.489], [7.382, 10.447, 2.263], [5.916, 12.074, 5.541], [5.736, 1.955, 7.904], [9.042, 5.232, 2.54], [10.405, 11.755, 0.597], [9.829, 3.642, 7.018], [10.992, 6.755, 4.897], [6.599, 7.498, 13.879], [3.555, 4.374, 13.8], [13.085, 9.024, 6.944], [12.836, 0.506, 3.719], [0.458, 10.28, 12.69], [13.592, 4.126, 11.127], [13.254, 12.741, 6.931], [5.279, 6.476, 8.196], [0.003, 7.976, 10.304], [2.595, 0.429, 9.676], [9.432, 3.695, 11.077], [8.301, 1.106, 4.925], [13.253, 2.007, 0.404], [1.092, 11.854, 3.835], [4.023, 11.884, 1.124], [7.388, 2.294, 0.523], [9.873, 0.618, 12.186], [9.179, 8.76, 2.4], [2.79, 1.728, 3.028], [0.981, 6.729, 13.697], [1.562, 1.26, 13.164], [10.935, 10.77, 12.129], [5.92, 12.32, 9.474], [10.778, 1.366, 0.457]], "Se": [[3.505, 1.928, 0.555], [7.768, 1.83, 11.92], [6.819, 10.099, 6.784], [11.391, 1.968, 10.877], [12.978, 12.125, 12.39], [11.034, 9.365, 7.994], [4.347, 4.528, 9.217], [1.276, 9.409, 2.485], [0.612, 7.406, 7.924], [3.296, 1.504, 7.113], [2.739, 5.064, 2.151], [8.506, 3.037, 8.866], [3.343, 8.797, 5.691], [13.289, 12.71, 2.177], [3.834, 11.88, 8.122], [0.498, 3.697, 8.212], [0.69, 10.804, 6.846], [12.813, 8.265, 4.727], [9.877, 13.872, 2.163], [13.065, 8.403, 13.306], [5.108, 2.375, 3.875], [2.439, 13.104, 12.342], [9.57, 3.507, 0.582], [9.106, 7.19, 0.618], [5.937, 6.281, 4.126], [7.801, 11.57, 0.179], [3.265, 8.207, 13.736], [7.638, 6.633, 8.083], [8.282, 3.502, 5.225], [5.086, 0.731, 10.111], [1.798, 2.613, 11.2], [11.026, 12.376, 6.17], [1.434, 9.854, 10.554], [11.702, 2.181, 6.79], [13.22, 13.499, 9.119], [1.312, 6.163, 11.229], [7.26, 13.897, 6.849], [13.126, 4.255, 13.601], [8.102, 9.694, 10.453], [6.052, 4.528, 0.747], [8.055, 11.906, 4.026], [4.36, 8.283, 9.386], [13.521, 2.551, 2.718], [6.76, 6.156, 11.796], [3.25, 13.118, 3.065], [11.414, 5.303, 3.138], [11.031, 10.17, 2.354], [2.632, 5.056, 5.578], [10.938, 5.811, 7.161], [4.967, 11.094, 11.692], [10.456, 6.743, 10.793], [8.898, 7.833, 4.597], [0.544, 0.31, 5.484], [5.063, 10.178, 2.608], [9.592, 12.541, 10.941]]}}, "structure_relaxed_by_dft": {"cubic_cell_side_angstrom": 13.988, "positions_angstrom": {"Ge": [[4.561, 9.77, 7.503], [10.802, 0.566, 5.226], [13.785, 5.34, 6.576], [10.782, 0.337, 9.01], [7.393, 0.184, 2.739], [7.017, 9.752, 12.5], [11.615, 8.904, 10.487], [3.345, 8.155, 2.408], [8.291, 7.339, 10.324], [4.963, 4.599, 2.869], [2.791, 3.739, 7.536], [4.348, 6.709, 5.87], [5.103, 13.241, 12.902], [2.173, 10.472, 0.364], [7.285, 10.393, 2.334], [5.804, 12.169, 5.518], [5.754, 1.943, 7.807], [9.004, 5.268, 2.518], [10.332, 11.806, 0.708], [9.84, 3.617, 7.058], [11.017, 6.719, 4.92], [6.677, 7.536, 13.905], [3.692, 4.388, 13.737], [13.066, 8.975, 7.015], [12.916, 0.5, 3.926], [0.358, 10.394, 12.696], [13.878, 3.958, 11.329], [13.136, 12.697, 7.034], [5.302, 6.506, 8.176], [13.957, 7.929, 10.36], [2.616, 0.402, 9.713], [9.474, 3.753, 11.075], [8.35, 1.094, 4.935], [13.511, 1.513, 0.487], [1.271, 11.951, 3.99], [4.066, 12.001, 0.976], [7.403, 2.403, 0.524], [9.82, 0.758, 12.405], [9.14, 8.78, 2.533], [2.953, 1.903, 2.65], [0.887, 6.887, 13.866], [1.9, 1.242, 13.15], [10.976, 10.985, 12.288], [5.923, 12.288, 9.346], [10.866, 1.579, 0.61]], "Se": [[4.02, 1.933, 0.302], [7.701, 1.999, 11.988], [6.731, 10.149, 6.699], [11.405, 1.972, 10.972], [13.022, 12.332, 12.54], [11.049, 9.363, 8.092], [4.336, 4.571, 9.197], [1.276, 9.694, 2.466], [0.577, 7.373, 7.996], [3.354, 1.521, 7.019], [2.783, 5.02, 2.032], [8.467, 3.095, 8.901], [3.25, 8.813, 5.701], [13.305, 12.606, 2.554], [3.735, 11.872, 8.147], [0.554, 3.67, 8.256], [0.565, 10.789, 6.828], [12.872, 8.189, 4.787], [9.871, 13.952, 2.195], [13.031, 8.56, 13.44], [5.162, 2.503, 3.837], [2.708, 13.117, 12.138], [9.531, 3.704, 0.551], [9.166, 7.275, 0.68], [5.942, 6.401, 4.101], [7.805, 11.527, 0.259], [3.168, 8.312, 13.806], [7.672, 6.675, 8.081], [8.295, 3.482, 5.243], [5.163, 0.662, 9.999], [2.138, 2.593, 11.099], [10.915, 12.384, 6.223], [1.337, 9.891, 10.581], [11.694, 2.14, 6.892], [13.057, 13.331, 9.269], [1.309, 6.203, 11.416], [7.246, 13.955, 6.836], [13.915, 3.879, 13.805], [8.246, 9.708, 10.409], [6.151, 4.691, 0.734], [7.933, 11.952, 4.043], [4.389, 8.312, 9.377], [13.524, 2.465, 2.809], [6.802, 6.242, 11.799], [3.2, 13.329, 2.79], [11.398, 5.268, 3.149], [10.953, 10.255, 2.504], [2.646, 5.071, 5.537], [11.008, 5.778, 7.189], [5.126, 11.033, 11.665], [10.526, 6.717, 10.831], [8.95, 7.876, 4.751], [0.47, 0.29, 5.765], [4.938, 10.304, 2.651], [9.474, 12.729, 11.156]]}}, "run_times": ["melt and quench on a learned NEP in LAMMPS, and an anneal on PET-MAD-S 1.6, 6 runs (100 atoms): 1,079 to 1,331 s each on 4 vCPUs (AMD EPYC).", "r²SCAN+rVV10 relaxation in VASP, 6 runs (100 atoms): 503 to 669 s each on 16 vCPUs (AMD EPYC, Intel Xeon).", "r²SCAN response to a field in VASP, 4 runs (100 atoms): 1,358 to 2,165 s each on 16 vCPUs (AMD EPYC, Intel Xeon).", "r²SCAN+rVV10 force constants in VASP, 4 runs (100 atoms): 426 to 824 s each on 16 vCPUs (AMD EPYC, Intel Xeon).", "r²SCAN+rVV10 elastic constants in VASP, 6 runs (100 atoms): 595 to 1,109 s each on 16 vCPUs (AMD EPYC).", "HSE06 levels in VASP, 4 runs (100 atoms): 145 to 193 s each on 16 vCPUs (AMD EPYC).", "r²SCAN optical spectrum in VASP, 4 runs (100 atoms): 332 to 570 s each on 16 vCPUs (AMD EPYC)."]}